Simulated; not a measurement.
{"title": "A matched pair for the selective deposition of Cu: Cu(hfac)₂, with SiMe₃(NMe₂) as the inhibitor, on Ru(0001) and on Si₃N₄", "precursor": "Cu(hfac)₂ [bis(hexafluoroacetylacetonato)copper]", "inhibitor": "SiMe₃(NMe₂) [(dimethylamino)trimethylsilane]", "co-reactant": "H₂ [hydrogen]", "series": ["Selective deposition: each precursor, after SiMe₃(NMe₂) [(dimethylamino)trimethylsilane], on two surfaces. The first is bare Ru(0001), and the second is amorphous Si₃N₄ with 4.3 NH₂ and 4.3 NH per nm²"], "method": "Plane-wave PAW DFT, on periodic slabs. Learned potentials quenched any glass and proposed the poses and paths, and r²SCAN+rVV10 refined the lowest, so it gives the structures, bond lengths and charges. The other functionals' energies are single points on those structures, with hybrids only where the slab has a gap. A lower pose or path may exist, and only a few sorts of first reaction were searched. On a layer those were up to three sorts at what is left of the surface, and one attack on the inhibitor.", "known_errors": "Such calculations failed our test of whether they predict a measured selectivity. A kinetic rule, which we fixed beforehand, turned their energies into a call of growth on one surface, on the other, or with no selectivity. It was right for 22 of 50 published cases (44%), where always saying “no selectivity” is right for 25. Of the 25 selective cases it got 6 and had 3 backwards, and it called 9 of the other 25 selective. Where all the functionals agreed it was right for 19 of 38. On 24 further cases it got 11, as does that same guess. This tests the slabs, the energies and that rule together, and says nothing of any one energy's accuracy. The simpler comparisons of rates that are given here weren't tested themselves, and neither they nor the methods' agreement should be read as a forecast of whether or where a film grows. Each surface is one small, ideal patch, which is taken to stay as it is. A rate is that of the most reactive site that was found, however scarce, so a face with few such sites can seem as reactive as one with many. Steps, grain boundaries, dirt, later reactions, the precursor's decomposition in the gas and the growth of nuclei are left out, so a ratio of first steps' rates isn't a film's selectivity. This method's transition states missed our check against measurements: r²SCAN+rVV10 put 18 of 19, mostly of small molecules on silicon and metals, lower against the gas than experiments do, and was off by 0.38 eV on average (76% of their mean size, or 3.7 decades in a rate at 250 °C), and rev-vdW-DF2 by 0.30 eV (59%). A second check judged r²SCAN+rVV10's mean errors by pass marks that we fixed beforehand. Its measurements are mostly of small molecules, and its desorptions mostly of weakly bound ones, near 200 K. The 55 free-energy barriers to desorption from metals were 22% off, mostly too high, which passes, but is no better than guessing one value for all (rev-vdW-DF2 was 30% off, mostly too low, and misses). Without Au and Ag r²SCAN+rVV10's error is 32%, which would miss. The 31 on bare oxides and graphite were 18% off, which passes (rev-vdW-DF2 was 29% off, and misses). The 20 prefactors of desorption were 1.5 decades off, mostly too high, which only just passes, but is no better than guessing one value for all. The 16 free-energy barriers to a first reaction on metals were 26% off, mostly too low, which misses (rev-vdW-DF2 was 26% off, mostly too low, and misses). The 14 free-energy barriers to a layer's decomposition on metals were 51% off, mostly too high, which misses, and is no better than guessing one value for all (rev-vdW-DF2 was 50% off, and misses). The worst was four times too high, in a perfect layer that left its fragments no free site, and 3 more layers gave no value. The 10 chances that a precursor reacts at a collision were 4.2 decades off, too high in 8, which misses, and is no better than guessing one value for all (rev-vdW-DF2 was 4.0 decades off, too high in 8, and misses). About half of those references are our estimates from the dose that saturates a face, whereas the calculation is for its best site. The 12 chances that H₂ or CH₄ reacts at a collision with a metal were 1.6 decades off, too high in 12, which passes (rev-vdW-DF2 was 1.0 decades off, too high in 10, and passes). The 43 full layers' densities were 27% off, which misses. On metals the outcome was right for 42 of 43 molecules that react on heating, and 18 of 27 that leave whole, which misses. Another 5 of its slowest cases hadn't ended. No rate was checked for a precursor of Mo, Ru or Hf, on a native oxide, or for any precursor on a layer. The Si₃N₄ slab isn't in its lowest form. The values here count from the slab as it was prepared, unless they say otherwise.", "definitions": "Energies are electronic ones, in eV, with no zero-point term. A binding energy, a top and a reaction energy count from the surface and the molecule apart, and are negative where they lie lower. A reaction's top is its highest saddle, or what stands in for one, and its products may lie higher still. Its barrier is that top above the whole molecule's bound state, as it's given. No barrier was searched between that state and the gas or a path's start, so the desorption barrier is taken as the binding's size. A reaction's values are those of the site where its path was followed, and its product may lie lower at another. A table of the fastest reaction's rates takes each method's own fastest at each temperature. But on a layer each reaction's way in from the gas was followed too, and gives the top where it's the harder step. A layer's loss counts from the intact layer, with any co-reactant apart. It's that of one of the better-held molecules, so a weaker one may go sooner, and the last ones later. A method that has no value for it is given r²SCAN+rVV10's in the fates. Those and the uptakes are a freshly dosed layer's, before any co-reactant. A star marks what is bound to the surface, and ·H a molecule or ligand that has taken up a hydrogen.", "rates": {"about": "Rates are by transition-state theory, from each named method's energies on r²SCAN+rVV10's structures, with a value for each temperature. The spread is the range of the methods' logarithms. rev-vdW-DF2 and optB88-vdW are close kin, so their agreement shows little. Gases are ideal, with their translation, rigid rotation, symmetry number and spin. Calculated vibrations are r²SCAN+rVV10's harmonic ones, of the whole molecule and of the surface's light atoms that it engages. A small imaginary one counts as real, and any under 50 cm⁻¹ is raised to that. Estimated vibrations come from a rule of ours, which turns a gas's rigid motions into soft vibrations and is fitted to calculated ones, so their prefactors are only typical ones. On 919 calculated states, most of them outside that fit, it misses the free energy's thermal part by 12% on average (about 13-fold in a rate at 280 °C), and by far more with bulky ligands, so it's shifted to match a like calculated state where there is one. For a bulky precursor that is bonded or reacting on an insulator's layer, that shift instead comes from fits of ours to how tightly its structure is held, made on about 4,000 calculated states. With each face left out in turn, they miss those states' thermal part by 5% on average (about threefold in a rate at 250 °C). They're less sure in the most crowded states, and at a top that is no saddle. On a conductor's layer the same fits are used, and are less sure, since they were made on insulators. They're corrected there by half of their mean miss on the clean face, for that precursor or else for others. Every site is taken to cover 0.2 nm², to match the calculated one, to ignore its neighbours and to trap each molecule that strikes it while it's empty. Desorption follows from that by detailed balance. “At once” marks a constant over kT/h, about 10¹³ s⁻¹, where this theory fails and no spread is given. A reaction's rate is how fast an unreacted site is converted for good, if that were its only reaction. A product can fall back until its by-product leaves, or until a further step uses it up, which is assumed to take a second. Only the time that a site spends unreacted is counted, so a rate can exceed that step's. A reaction with no barrier, whose product lies below the bound molecule, is taken straight from the gas, with no wait as that molecule, so its rate is an upper limit. A layer's group that leaves as a molecule counts as lost only once it's in the gas. An H atom that splits off an arriving molecule on a metal is assumed not to return. The rate includes the wait for a molecule, so it can't exceed the collisions, and methods that all reach that limit may still differ on the barrier. Tunnelling, other conformers and a weakly bound molecule's free gliding are left out, so the spread isn't the whole error. These are single steps on an ideal face, and not rates of growth.", "celsius": [150, 250, 350], "pressures_Pa": {"precursor": 10, "inhibitor": 100, "co-reactant": 100}}, "surfaces": {"Ru(0001)": {"is": "bare Ru(0001)", "work_function_eV": {"r²SCAN+rVV10": 5.14}}, "Si₃N₄": {"is": "amorphous Si₃N₄ with 4.3 NH₂ and 4.3 NH per nm²", "note": "This is one patch of 1.2 nm² of one glass, whose sites differ from each other and from other patches'. Its top has tetrahedra that share an edge, which may be unusually reactive.", "slab's_band_edges_from_the_vacuum_eV": {"r²SCAN+rVV10": {"highest_filled": -4.53, "lowest_empty": -0.76}, "HSE06-D3(BJ)": {"highest_filled": -5.15, "lowest_empty": -0.75}}}}, "precursor_on_the_clean_surfaces": {"Ru(0001)": {"cell": "1.57 nm², 100 atoms before the gas, 3×3 k-points and 570 eV", "doubts": ["Some of these results are doubtful; see the notes after them."], "whole_molecule": {"held_by": "6 bonds between its C and the face's Ru, 2 bonds between its Cu and the face's Ru and 6 bonds between its O and the face's Ru", "shortest_distances_Å": {"its C to the face's Ru": 2.13, "its Cu to the face's Ru": 2.64, "its O to the face's Ru": 2.18}, "its_most_stretched_bond": "Cu–O, by 25%", "bader_charge_of_the_bound_molecule_e": -2.37, "binding_energy_eV": {"r²SCAN+rVV10": -5.53, "rev-vdW-DF2": -4.66, "optB88-vdW": -4.63, "spread": "0.90 eV (16%)"}, "vibrations": "calculated", "desorption": {"log10_prefactor_per_second_at_250_C": 21.7, "log10_rate_constant_per_second": {"r²SCAN+rVV10": [-45.1, -32.3, -23.6], "rev-vdW-DF2": [-34.7, -23.9, -16.6], "optB88-vdW": [-34.3, -23.6, -16.3], "spread": [10.8, 8.7, 7.3]}}}, "fastest_reaction_by_r²SCAN+rVV10_at_250_C": {"equation": "Cu(hfac)₂ → C₁₀HCuF₁₂O₄* + H*, by C–H scission", "sort": "scission of one of its C–H bonds", "lengths_at_its_top_Å": {"C–H, parting": 1.28}, "bader_charge_of_the_gas's_atoms_at_its_end_e": -2.72, "barrier_eV": {"r²SCAN+rVV10": 1.56, "rev-vdW-DF2": 1.42, "optB88-vdW": 1.53, "spread": "0.14 eV (9%)"}, "top_eV": {"r²SCAN+rVV10": -3.97, "rev-vdW-DF2": -3.24, "optB88-vdW": -3.09, "spread": "0.88 eV (22%)"}, "reaction_energy_eV": {"r²SCAN+rVV10": -5.33, "rev-vdW-DF2": -4.54, "optB88-vdW": -4.41, "spread": "0.92 eV (17%)"}, "vibrations": "calculated", "log10_prefactor_per_second_at_250_C": 13.5}, "log10_rate_of_the_fastest_reaction_per_site_per_second": {"r²SCAN+rVV10": [-3.6, -0.3, 1.9], "rev-vdW-DF2": [-1.9, 1.0, 3.0], "optB88-vdW": [-3.3, -0.1, 2.1], "spread": [1.7, 1.3, 1.1]}, "other_reactions": [{"equation": "Cu(hfac)₂ → Cu(hfac)* + hfac*", "doubts": ["Some of these results are doubtful; see the notes after them."], "r²SCAN+rVV10": {"reaction_energy_eV": -4.77}, "notes_on_the_results": {"doubts": ["At 250 °C its product mostly falls back.", "Its top has no imaginary vibration among the atoms that were moved, so it's very flat, or needs more of the face to move.", "One of its bonds parts where no saddle was located, so its saddle is that of another stage."]}}], "notes_on_the_results": {"doubts": ["The bound molecule comes within 2.8 Å of its periodic image, so its energy includes that contact.", "The bound molecule has a bond far longer than in the gas (Cu–O, by 25%), so it's only loosely called whole."]}}, "Si₃N₄": {"cell": "2.33 nm², 210 atoms before the gas, 1×1 k-points and 570 eV", "doubts": ["Some of these results are doubtful; see the notes after them."], "whole_molecule": {"held_by": "1 bond between its Cu and the face's N and 1 hydrogen bond between its F and the face's H", "shortest_distances_Å": {"its Cu to the face's N": 2.23, "its F to the face's H": 2.14}, "bader_charge_of_the_bound_molecule_e": -0.19, "binding_energy_eV": {"r²SCAN+rVV10": -1.72, "rev-vdW-DF2": -1.35, "optB88-vdW": -1.86, "HSE06-D3(BJ)": -1.62, "spread": "0.51 eV (30%)"}, "vibrations": "calculated", "desorption": {"log10_prefactor_per_second_at_250_C": 18.9, "log10_rate_constant_per_second": {"r²SCAN+rVV10": [-0.3, 3.4, 5.9], "rev-vdW-DF2": [4.1, 6.9, 8.8], "optB88-vdW": [-2.0, 2.0, 4.7], "HSE06-D3(BJ)": [0.9, 4.3, 6.7], "spread": [6.1, 4.1]}}}, "fastest_reaction_by_r²SCAN+rVV10_at_250_C": {"equation": "N–H* + Cu(hfac)₂ → N–Cu(hfac)* + Hhfac", "doubts": ["Some of these results are doubtful; see the notes after them."], "sort": "exchange of its hfac with the face's N–H", "lengths_at_its_top_Å": {"N–H, parting": 1.67, "H–O, forming": 1.03, "Cu–N, forming": 1.82}, "barrier_eV": {"rev-vdW-DF2": 1.05, "optB88-vdW": 1.14, "HSE06-D3(BJ)": 1.46}, "top_eV": {"optB88-vdW": -0.72, "HSE06-D3(BJ)": -0.16}, "reaction_energy_with_the_by_product_in_the_gas_eV": {"r²SCAN+rVV10": 0.46, "rev-vdW-DF2": 0.19, "optB88-vdW": 0.09, "HSE06-D3(BJ)": 0.46, "spread": "0.37 eV (80%)"}, "desorption_barrier_of_the_by_product_eV": {"r²SCAN+rVV10": 0.95, "rev-vdW-DF2": 0.68, "optB88-vdW": 1.02, "HSE06-D3(BJ)": 0.77, "spread": "0.34 eV (36%)"}, "vibrations": "calculated and estimated", "log10_prefactor_per_second_at_250_C": 12.8, "notes_on_the_results": {"doubts": ["Its top has no imaginary vibration among the atoms that were moved, so it's very flat, or needs more of the face to move.", "Its saddle is very loose, or another motion's."]}}, "log10_rate_of_the_fastest_reaction_per_site_per_second": {"r²SCAN+rVV10": [-5.3, -0.9], "rev-vdW-DF2": [-0.6, -0.7, -1.0], "optB88-vdW": [-2.6, 1.1, 2.3], "HSE06-D3(BJ)": [-5.3, -2.3, -2.2]}, "notes_on_the_results": {"doubts": ["The lowest pose, at -1.91 eV in r²SCAN+rVV10, has one of the molecule's own bonds open. It isn't taken as the bound molecule, as a reaction's path opens such a bond on its way. That can be easy, and a molecule that settles in that pose is held more firmly, and may face higher barriers, than is given."]}}}, "inhibitor_on_the_clean_surfaces": {"Ru(0001)": {"cell": "1.01 nm², 64 atoms before the gas, 3×3 k-points and 510 eV", "whole_molecule": {"held_by": "1 bond between its N and the face's Ru", "shortest_distances_Å": {"its N to the face's Ru": 2.35}, "its_most_stretched_bond": "Si–N, by 5%", "bader_charge_of_the_bound_molecule_e": 0.03, "binding_energy_eV": {"r²SCAN+rVV10": -1.45, "rev-vdW-DF2": -1.1, "optB88-vdW": -1.15, "spread": "0.35 eV (24%)"}, "vibrations": "calculated", "desorption": {"log10_prefactor_per_second_at_250_C": 18.7, "log10_rate_constant_per_second": {"r²SCAN+rVV10": [1.7, 5.0, 7.2], "rev-vdW-DF2": [5.9, 8.4, 10.0], "optB88-vdW": [5.3, 7.9, 9.6], "spread": [4.2, 3.4, 2.8]}}}, "fastest_reaction_by_r²SCAN+rVV10_at_250_C": {"equation": "SiMe₃(NMe₂) → C₅H₁₄NSi* + H*, by C–H scission", "doubts": ["Some of these results are doubtful; see the notes after them."], "sort": "scission of one of its C–H bonds", "lengths_at_its_top_Å": {"C–H, parting": 1.45}, "bader_charge_of_the_gas's_atoms_at_its_end_e": -0.6, "barrier_eV": {"r²SCAN+rVV10": 0.3, "rev-vdW-DF2": 0.34, "optB88-vdW": 0.47, "spread": "0.17 eV (57%)"}, "top_eV": {"r²SCAN+rVV10": -1.16, "rev-vdW-DF2": -0.77, "optB88-vdW": -0.69, "spread": "0.47 eV (41%)"}, "reaction_energy_eV": {"r²SCAN+rVV10": -2.25, "rev-vdW-DF2": -1.81, "optB88-vdW": -1.68, "spread": "0.57 eV (25%)"}, "vibrations": "calculated", "log10_prefactor_per_second_at_250_C": 12.0, "notes_on_the_results": {"doubts": ["Its reaction energy is that of a lower form of the product, to which no way was calculated."]}}, "log10_rate_of_the_fastest_reaction_per_site_per_second": {"r²SCAN+rVV10": [5.4, 5.3, 5.3], "rev-vdW-DF2": [5.4, 5.3, 5.1], "optB88-vdW": [5.4, 5.2, 4.7], "spread": [0.0, 0.1, 0.6]}, "other_reactions": [{"equation": "SiMe₃(NMe₂) → SiMe₃* + NMe₂*", "doubts": ["Some of these results are doubtful; see the notes after them."], "r²SCAN+rVV10": {"reaction_energy_eV": -2.14}, "notes_on_the_results": {"doubts": ["No path was found.", "On its path the molecule comes near its periodic image, so the values include that contact.", "Its reaction energy is that of a lower form of the product, to which no way was calculated."]}}]}, "Si₃N₄": {"cell": "1.16 nm², 105 atoms before the gas, 1×1 k-points and 510 eV", "whole_molecule": {"held_by": "1 hydrogen bond between its N and the face's H", "shortest_distances_Å": {"its N to the face's H": 2.12}, "bader_charge_of_the_bound_molecule_e": 0.01, "binding_energy_eV": {"r²SCAN+rVV10": -0.71, "rev-vdW-DF2": -0.63, "optB88-vdW": -0.85, "HSE06-D3(BJ)": -0.76, "ωB97M-V": -0.79, "spread": "0.22 eV (31%)"}, "vibrations": "calculated", "desorption": {"log10_prefactor_per_second_at_250_C": 17.7, "log10_rate_constant_per_second": {"r²SCAN+rVV10": [10.6, 12.0, 12.9], "rev-vdW-DF2": [11.5, 12.8, "at once"], "optB88-vdW": [9.0, 10.7, 11.8], "HSE06-D3(BJ)": [10.0, 11.5, 12.5], "ωB97M-V": [9.7, 11.3, 12.3], "spread": [2.5, 2.1, null]}}}, "fastest_reaction_by_r²SCAN+rVV10_at_250_C": {"equation": "N–H* + SiMe₃(NMe₂) → N–SiMe₃* + HNMe₂", "sort": "exchange of its NMe₂ with the face's N–H", "lengths_at_its_top_Å": {"N–H, parting": 1.58, "H–N, forming": 1.1, "Si–N, forming": 2.41}, "barrier_eV": {"r²SCAN+rVV10": 1.38, "rev-vdW-DF2": 1.32, "optB88-vdW": 1.37, "HSE06-D3(BJ)": 1.37, "ωB97M-V": 1.45, "spread": "0.13 eV (9%)"}, "top_eV": {"r²SCAN+rVV10": 0.67, "rev-vdW-DF2": 0.69, "optB88-vdW": 0.52, "HSE06-D3(BJ)": 0.61, "ωB97M-V": 0.66, "spread": "0.17 eV (25%)"}, "reaction_energy_with_the_by_product_in_the_gas_eV": {"r²SCAN+rVV10": -0.42, "rev-vdW-DF2": -0.34, "optB88-vdW": -0.43, "HSE06-D3(BJ)": -0.54, "ωB97M-V": -0.44, "spread": "0.20 eV (48%)"}, "desorption_barrier_of_the_by_product_eV": {"r²SCAN+rVV10": 0.5, "rev-vdW-DF2": 0.45, "optB88-vdW": 0.59, "HSE06-D3(BJ)": 0.53, "ωB97M-V": 0.55, "spread": "0.14 eV (28%)"}, "vibrations": "calculated", "log10_prefactor_per_second_at_250_C": 11.4}, "log10_rate_of_the_fastest_reaction_per_site_per_second": {"r²SCAN+rVV10": [-9.9, -8.2, -7.1], "rev-vdW-DF2": [-10.1, -8.4, -7.2], "optB88-vdW": [-8.0, -6.8, -5.9], "HSE06-D3(BJ)": [-9.2, -7.7, -6.6], "ωB97M-V": [-9.8, -8.1, -7.0], "spread": [2.1, 1.6, 1.3]}}}, "inhibitor_layers": {"Ru(0001)": {"form": "a layer of SiC₅H₁₄N from SiMe₃(NMe₂), held by C–Ru and N–Ru bonds (SiMe₃(NMe₂) → SiC₅H₁₄N* + ½ H₂)", "molecules_in_the_cell": 3, "molecules_per_nm2": 1.9, "height_Å": 5.4, "bonds_to_the_face": {"C–Ru": {"for_each_molecule": 3.0, "mean_Å": 2.33}, "N–Ru": {"for_each_molecule": 1.0, "mean_Å": 2.34}}, "share_of_the_face_hidden_from_above": 0.8, "widest_opening_from_above_Å": 1.8, "widest_opening_with_one_missing_Å": 7.6, "energy_of_adding_the_first_eV": {"r²SCAN+rVV10": -1.65, "rev-vdW-DF2": -1.35, "optB88-vdW": -1.29, "spread": "0.36 eV (22%)"}, "loss_by_heat": {"equation": "C₅H₁₄NSi* → CH₂* + C₄H₁₂NSi*", "doubts": ["Only the scission of one of each molecule's Si–C bonds was searched. Its other bonds may part far sooner.", "Some of these results are doubtful; see the notes after them."], "top_eV": {"r²SCAN+rVV10": 0.25, "rev-vdW-DF2": 0.23, "optB88-vdW": 0.3, "spread": "0.07 eV (28%)"}, "reaction_energy_eV": {"r²SCAN+rVV10": -0.73, "rev-vdW-DF2": -0.68, "optB88-vdW": -0.59, "spread": "0.14 eV (19%)"}, "vibrations": "calculated and estimated", "log10_rate_of_crossing_its_top_per_molecule_per_second": {"r²SCAN+rVV10": [10.1, 10.6, 11.0], "rev-vdW-DF2": [10.3, 10.8, 11.1], "optB88-vdW": [9.4, 10.1, 10.5], "spread": [0.9, 0.7, 0.6]}, "notes_on_the_results": {"doubts": ["By r²SCAN+rVV10 at 250 °C its product mostly falls back, so its rate of crossing is an upper limit on its decomposing by this path.", "Another proposed path, which might be lower, came to nothing in DFT.", "In C₅H₁₄NSi* → CH₂* + C₄H₁₂NSi* nothing was followed to the gas. Its products were reached by no joined path, and may still lie far above their lowest places. So the molecule may decompose nearly as fast as it crosses that top.", "Its reaction energy is that of a lower form of the product, to which no way was calculated."]}}, "loss_by_H₂": {"equation": "C₅H₁₄NSi* + H₂ → SiMe₃(NMe₂) + H*", "doubts": ["Some of these results are doubtful; see the notes after them."], "top_eV": {"r²SCAN+rVV10": -0.13, "rev-vdW-DF2": 0.01, "optB88-vdW": 0.06, "spread": "0.19 eV (146%)"}, "reaction_energy_with_the_by_product_in_the_gas_eV": {"r²SCAN+rVV10": 0.61, "rev-vdW-DF2": 0.45, "optB88-vdW": 0.54, "spread": "0.16 eV (26%)"}, "vibrations": "calculated", "log10_rate_per_molecule_per_second": {"r²SCAN+rVV10": [-1.6, 2.5, 4.5], "rev-vdW-DF2": [1.6, 3.6, 3.9], "optB88-vdW": [2.0, 3.4, 3.5], "spread": [3.6, 1.1, 1.0]}, "notes_on_the_results": {"doubts": ["Its path passes through a minimum at -1.14 eV in r²SCAN+rVV10, and its rate includes the wait there, with another state's vibrations standing in for that minimum's.", "This is of H₂'s binding. The face has rearranged under the bound molecule, in that 2 of its Ru–C and 1 of its Ru–H bonds parted. The binding includes that, and no barrier to it was searched for.", "This is of H₂'s binding. The bound molecule has a bond far longer than in the gas (H–H, by 31%), so it's only loosely called whole.", "The layer is crowded, in that its weakest molecule gains 0.4 eV less than a lone one in r²SCAN+rVV10. Any one molecule's loss can relieve that, so a fast loss may only thin the layer."]}}}, "Si₃N₄": {"no_layer": "No layer was built, since by r²SCAN+rVV10 the whole molecule leaves within a second even at 100 °C, and no reaction that was found would leave a lasting product within an hour at 1 kPa and up to 400 °C."}}, "precursor_on_a_full_layer": {"Ru(0001)": {"note": "These take the layer as given, though r²SCAN+rVV10 doesn't show it to stay at 150 or 250 or 350 °C.", "cell": "1.57 nm², with 163 atoms in the slab and its layer, 2×2 k-points and a cutoff of 570 eV", "doubts": ["Some of these results are doubtful; see the notes after them."], "not_searched": ["The products of scission of its Cu–hfac bond didn't keep their bonds as DFT relaxed them."], "whole_molecule": {"held_by": "the charge that it has traded with the surface, with no bond or hydrogen bond, going by distances", "shortest_distances_Å": {"its F to an inhibitor's H": 2.4}, "height_of_its_Cu_above_the_undisturbed_layer's_highest_heavy_atom_Å": 2.1, "bader_charge_of_the_bound_molecule_e": -0.52, "binding_energy_eV": {"r²SCAN+rVV10": -1.21, "rev-vdW-DF2": -1.21, "optB88-vdW": -1.63, "spread": "0.42 eV (35%)"}, "vibrations": "estimated", "desorption": {"log10_prefactor_per_second_at_250_C": 18.8, "log10_rate_constant_per_second": {"r²SCAN+rVV10": [5.8, 8.3, 9.9], "rev-vdW-DF2": [5.7, 8.2, 9.9], "optB88-vdW": [0.7, 4.2, 6.5], "spread": [5.1, 4.1, 3.4]}}}, "fastest_reaction_by_r²SCAN+rVV10_at_250_C": {"equation": "Cu(hfac)₂ → C₁₀HCuF₁₂O₄* + H*, by C–H scission", "doubts": ["Some of these results are doubtful; see the notes after them."], "sort": "scission of one of its C–H bonds", "lengths_at_its_top_Å": {"C–H, parting": 1.7}, "barrier_eV": {"r²SCAN+rVV10": 0.81, "rev-vdW-DF2": 1.06, "optB88-vdW": 1.09, "spread": "0.28 eV (35%)"}, "top_eV": {"r²SCAN+rVV10": -0.4, "rev-vdW-DF2": -0.16, "optB88-vdW": -0.54, "spread": "0.38 eV (95%)"}, "reaction_energy_eV": {"r²SCAN+rVV10": -1.13, "rev-vdW-DF2": -0.81, "optB88-vdW": -1.18, "spread": "0.37 eV (33%)"}, "vibrations": "estimated", "log10_prefactor_per_second_at_250_C": 11.3, "notes_on_the_results": {"doubts": ["By r²SCAN+rVV10 at 250 °C its H could return within a second, so its rate holds only if that H is carried off.", "Its saddle wasn't followed down to the reactants and the products.", "The search moved inhibitors by up to 2.8 Å across the face, and the energies include that. No barrier to those moves was calculated, so the layer may block more than this shows."]}}, "log10_rate_of_the_fastest_reaction_per_site_per_second": {"r²SCAN+rVV10": [2.9, 1.6, 0.8], "rev-vdW-DF2": [0.0, -0.7, -1.2], "optB88-vdW": [2.2, 2.7, 1.9], "spread": [2.9, 3.4, 3.1]}, "notes_on_the_results": {"doubts": ["The bound precursor is partly or wholly an ion, with no bond to the face or the layer. Such ions repel, so this binding holds only for about one to a cell, and doesn't show that they would fill the sites. No hybrid checked that transfer of charge, which semilocal functionals tend to overstate."]}}}, "precursor_on_a_layer_with_one_molecule_missing": {"Ru(0001)": {"note": "These take the layer as given, though r²SCAN+rVV10 doesn't show it to stay at 150 or 250 or 350 °C.", "cell": "1.57 nm², with 142 atoms in the slab and its layer, 2×2 k-points and a cutoff of 570 eV", "not_searched": ["No further reaction was searched, since in the learned potential the precursor reacts freely with the face itself."], "whole_molecule": {"held_by": "bonding of its C to the face's Ru and bonding of its O to the face's Ru", "shortest_distances_Å": {"its C to the face's Ru": 2.14}, "height_of_its_Cu_above_the_undisturbed_layer's_highest_heavy_atom_Å": -1.6, "bader_charge_of_the_bound_molecule_e": -1.51, "binding_energy_eV": {"r²SCAN+rVV10": -3.57, "rev-vdW-DF2": -2.95, "optB88-vdW": -3.37, "spread": "0.62 eV (17%)"}, "vibrations": "estimated", "desorption": {"log10_prefactor_per_second_at_250_C": 20.4, "log10_rate_constant_per_second": {"r²SCAN+rVV10": [-21.9, -13.8, -8.3], "rev-vdW-DF2": [-14.6, -7.9, -3.3], "optB88-vdW": [-19.6, -11.9, -6.7], "spread": [7.3, 5.9, 5.0]}}}, "fastest_reaction_by_r²SCAN+rVV10_at_250_C": {"equation": "Cu(hfac)₂ → its products* (Cu–O parted)", "doubts": ["Some of these results are doubtful; see the notes after them."], "sort": "the reaction of a pose as DFT relaxed it", "reaction_energy_eV": {"r²SCAN+rVV10": -4.38, "rev-vdW-DF2": -3.79, "optB88-vdW": -4.19, "spread": "0.59 eV (13%)"}, "vibrations": "estimated", "notes_on_the_results": {"doubts": ["No barrier was found on the path to its product, so its rate is an upper limit.", "That nothing hinders its way from the gas is the learned potential's finding alone."]}}, "log10_rate_of_the_fastest_reaction_per_site_per_second": {"r²SCAN+rVV10": [4.1, 4.0, 4.0], "rev-vdW-DF2": [4.1, 4.0, 4.0], "optB88-vdW": [4.1, 4.0, 4.0], "spread": [0.0, 0.0, 0.0]}}}, "comparison": {"about": "These are calculated steps on ideal slabs, and no forecast of whether or where a film grows, even where the methods agree. A rule that we built on such steps called 22 of 50 published cases of selective deposition rightly (44%), where always saying “no selectivity” gets 25. What follows comes from the same states as the rates above. The precursor's uptake is how often an empty site gains it for at least a second. Where the bound molecule stays that long, every collision is assumed to count, less any that a calculated saddle before that state turns back. Otherwise it's the collisions times the chance of its likeliest reaction that leaves its central atom there. It has a range where a product can fall back or carry that atom off, or where the whole molecule, if it ignored its neighbours, would fill most sites but leaves within a second, as the further step that uses that state up takes a second or no time. Where r²SCAN+rVV10 has a by-product leave within that second, its calculated exit is the further step, and gives no range. By our own criterion the inhibitor stays where a lone molecule takes the layer's form within 100 s at 100 Pa, and then can't return to the gas within a second. A form that loses an H to a metal, or an acidic one to a bare metallic nitride's N or a metal's adsorbed O (whose hop to the metal is assumed), stays instead unless it's over 0.2 eV uphill in free energy, with that H adsorbed or gone as H₂ at 0.1 Pa, and always where we lack the H's energy. The layer is then taken to be complete, unless heat removes one of its molecules, or takes one over the top of a scission on a metal (other than a β hydrogen's), within a second, which may only thin it, and the precursor then has no rate. Nor has it where a form that wouldn't last crosses such a top, or loses one of two fragments other than H, sooner than it returns to the gas. Otherwise, where no form stays the surface is taken to be clean, though a few molecules may still break there, and where only another form does, whose layer wasn't calculated, the precursor has no rate. A layer is full by our own cut-off on what a further molecule gains, and a missing molecule's site is as it was before the inhibitor came. Further bonds, cross-links and reactions of a molecule's leftover ligands are left out, and only a few sorts of loss were searched. A form that has given off a by-product is assumed not to return, though on a hydroxylated oxide it might, by taking a neighbouring OH's proton.", "the_inhibitor's_fate": {"Ru(0001)": {"note": "These leave out a possible way of decomposing, which wasn't searched.", "r²SCAN+rVV10": ["thins or decomposes", "thins or decomposes", "thins or decomposes"], "rev-vdW-DF2": ["thins or decomposes", "thins or decomposes", "thins or decomposes"], "optB88-vdW": ["thins or decomposes", "thins or decomposes", "thins or decomposes"]}, "Si₃N₄": {"r²SCAN+rVV10": ["reacts too slowly to stay", "reacts too slowly to stay", "reacts too slowly to stay"], "rev-vdW-DF2": ["reacts too slowly to stay", "reacts too slowly to stay", "reacts too slowly to stay"], "optB88-vdW": ["reacts too slowly to stay", "reacts too slowly to stay", "reacts too slowly to stay"], "HSE06-D3(BJ)": ["reacts too slowly to stay", "reacts too slowly to stay", "reacts too slowly to stay"], "ωB97M-V": ["reacts too slowly to stay", "reacts too slowly to stay", "reacts too slowly to stay"]}}, "log10_of_the_precursor's_uptake_on_Ru(0001)_over_that_on_Si₃N₄": {"without the inhibitor": {"r²SCAN+rVV10": [0.0, "0.0 to 4.7"], "rev-vdW-DF2": ["0.0 to 4.4", 4.8, 5.0], "optB88-vdW": [0.0, 1.0, 1.6]}}, "at_250_C": {"the inhibitor": "By r²SCAN+rVV10, on Ru(0001) the inhibitor thins or decomposes, and on Si₃N₄ it reacts too slowly to stay. On Ru(0001) heat breaks up a better-held molecule of the layer in very roughly 10^-11 s (C₅H₁₄NSi* → CH₂* + C₄H₁₂NSi*, -0.7 eV), though its fragments may rejoin. What that leaves can differ from the calculated gap. On Ru(0001) H₂ removes a better-held molecule of the layer in about 10^-3 s (C₅H₁₄NSi* + H₂ → SiMe₃(NMe₂) + H*, +0.6 eV), which may only thin it, as it's crowded. What that leaves can differ from the calculated gap.", "without the inhibitor": "By r²SCAN+rVV10, on Ru(0001) the precursor binds by 5.5 eV and stays, and is assumed to be taken up at every collision, which is an upper limit, as any barrier on its way in is left out. On Ru(0001) its bound state already has a bond far longer than in the gas, and so is partly reacted. On Si₃N₄ the precursor is taken up by reacting (N–H* + Cu(hfac)₂ → N–Cu(hfac)* + Hhfac), at about 10^-1 s⁻¹, or at about 10^4 s⁻¹ if the whole molecule, which fills most sites but leaves within a second, is used up at once. On Si₃N₄ that reaction may have an easier way than the one that is given, so the rate may be too low. Its calculated uptake is left undecided between the two by r²SCAN+rVV10, but at least tenfold faster on Ru(0001) by rev-vdW-DF2 and optB88-vdW. It's over 1 s⁻¹ on both by optB88-vdW."}}, "run_times": {"about": "Measured hours of all the calculations that this pair draws on, most of which other records share. A card is a GPU.", "programs": ["dft", "dft", "PET-MAD-S 1.6.0", "dft-python", "simple-dftd3 1.7"], "r²SCAN+rVV10": {"core_hours": 3912.22}, "rev-vdW-DF2": {"core_hours": 205.3}, "optB88-vdW": {"core_hours": 226.91}, "HSE06-D3(BJ)": {"core_hours": 24.54, "card_hours": 0.02}, "ωB97M-V": {"core_hours": 0.1, "card_hours": 0.05}, "searches, and other runs": {"core_hours": 782.84, "card_hours": 0.21}}}